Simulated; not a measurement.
{"formula": "GdVO3", "space_group": "Pnma", "property": "core-level binding energy in X-ray photoemission", "of": {"line": "O 1s"}, "method": {"name": "HSE06 without the valence electrons' spin–orbit coupling, with a core electron taken out of one atom in a supercell of 80 atoms, and the valence electrons relaxed (ΔSCF)", "program": "dft", "known_error": "In our tests without moments, this calculation in HSE06 missed 25 measured lines of B to Ti by 0.45 eV on average, mostly on the low side."}, "notes": ["Counted from the valence band's top, an energy tells as much of that top as of the atom's charge, and a spectrum that is counted from the Fermi level would lie higher.", "The sites of O are numbered as the structure lists them, and a value without a site is the mean over its atoms.", "The energies are the calculation's own, with no measured line to set their scale. In the supercell, the DFT code's search for a lower state of the electrons was off. Satellites, vibrations and surfaces are left out.", "The remaining notes are on the crystal's structure and ground state.", "In our tests on oxides, the gap in r²SCAN with a U missed measured ones by 0.5 eV on average, and was about as often too wide as too narrow.", "r²SCAN+U can choose the wrong magnetic order, or give one to a crystal that really has none."], "values": {"binding_energy_from_the_valence_band_top_eV": 528.28, "binding_energy_from_the_valence_band_top_by_site_eV": {"O1": 528.36, "O2": 528.24}, "counted_from": "the valence band's top"}, "structure": {"cell": {"a": 5.701, "b": 7.59, "c": 5.331}, "sites": [["Gd", "4c", 0.0675, 0.25, 0.4822], ["V", "4a", 0, 0, 0], ["O", "4c", 0.4626, 0.25, 0.6054], ["O", "8d", 0.1918, 0.5531, 0.6988]], "relaxed_in": "r²SCAN+U (U = 1 eV on V)", "starting_structure": "a calculated one from the Materials Project"}, "ground_state": {"method": "r²SCAN+U", "program": "dft", "energy_above_hull_meV_per_atom": 0, "magnetic_order": "ferrimagnetic"}, "notes_on_the_results": {"notes": ["The same calculation in plain r²SCAN gives a mean of 530.08 eV. Part of that difference is the core's own, and alike in all of the element's crystals.", "The spins were started in the crystal's ferrimagnetic order, but without its U.", "The hole leaves the supercell charged. The DFT code adds 0.32 eV for its periodic images, with the electrons' permittivity of 6.4 to 7.0 that it gives in PBEsol+U."]}, "run_times": {"this_property": ["HSE06 single point (20 atoms, 32 k-points, spin-polarised): 8.8 min on 16 vCPUs (AMD EPYC).", "PBEsol+U DFPT permittivity and Born charges with their ground state (20 atoms, 144 k-points, 576-point k-mesh for the field's response in a reduced basis, spin-polarised): 6.8 min on 16 vCPUs (AMD EPYC).", "pydefect, image-charge correction: 2 s on 4 vCPUs (AMD EPYC).", "HSE06 ΔSCF core-level binding energy from a ground state and a core-hole run, 2 runs (80 atoms, 2×2×2 k-mesh, spin-polarised): 5.0 to 5.7 h each on 32 vCPUs.", "r²SCAN+U single point (20 atoms, 32 k-points, spin-polarised): 16 s on 4 vCPUs (AMD EPYC).", "r²SCAN single point (20 atoms, 32 k-points, spin-polarised): 40 s on 4 vCPUs (AMD EPYC).", "r²SCAN ΔSCF core-level binding energy from a ground state and a core-hole run, 2 runs (80 atoms, 2×2×2 k-mesh, spin-polarised): 7.2 to 8.1 min each on 16 vCPUs (AMD EPYC).", "Together these used 352 vCPU-hours."]}}